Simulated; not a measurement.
{"formula": "TlMo2O2Cl7", "space_group": "Pmmn", "property": "one free layer's structure and bands, and the energy to peel it off the crystal", "method": {"name": "r²SCAN+U+rVV10 (U = 2.7 eV on Mo), with HSE06 for the gap that is marked so", "program": "dft", "known_error": "Layers with moments or a Hubbard U are all but untested against measurement, and in our tests of r²SCAN+rVV10 on others its exfoliation energies lay within the wide scatter of measurements for three crystals and 35% under the one measurement for a fourth, the gaps of 11 monolayers were on average a fifth narrower than tunnelling spectra give on a substrate (which itself narrows them), and the ionisation energies of three dichalcogenides were within 0.15 eV of the usual values on a substrate, so that with the narrow gaps their affinities came out 0.4 to 0.6 eV too large, while wide-gap BN's ionisation energy was 1.5 eV too small. Those tests were all without HSE06."}, "notes": ["The gap is called direct or indirect in the zone of the layer's magnetic cell.", "X lies along the layer's a, and Y along its b.", "Here k is in the reciprocal vectors of the layer's cell.", "The layer's gap and levels depend on the Hubbard U, and on the program: in our tests on three such layers, two programs' gaps differed by 0.03 to 0.5 eV.", "The layer's other figures leave out spin–orbit coupling.", "The free layer keeps the order of spins that it has within the crystal, and no other was tried.", "The shortest contact between the crystal's layers is O–Cl.", "The layer was relaxed with about 14 Å of vacuum between its images, keeping its symmetry, and wasn't tested for distortions or unstable vibrations. Its cell is converged to about 0.3% by its stress, with any steps made between relaxations in fixed cells.", "The space group and the ground state are the bulk crystal's, as are the sizes of the errors in the later notes, though their warnings about the method hold for the layer too.", "The remaining notes are on the crystal's structure and ground state.", "r²SCAN+U+rVV10 can choose the wrong magnetic order, or give one to a crystal that really has none.", "A U can give moments to a compound with one d electron that really has none, as it does the metal SrVO₃, and VO₂, whose ions really pair."], "caution": "Some of these results are doubtful; see the notes after them.", "values": {"exfoliation_energy_meV_per_Å2": 15.0, "exfoliation_energy_meV_per_atom": 41, "layer_band_gap_eV": 2.44, "layer_gap_is_direct": null, "layer_least_direct_gap_eV": 2.47, "layer_least_direct_gap_at": "a point near k = (0.23, 0.5)", "layer_band_gap_hse06_eV": 2.53, "layer_band_gap_with_spin_orbit_eV": 2.43, "layer_ionisation_energy_eV": 7.36, "layer_electron_affinity_eV": 4.92, "layer_magnetic_order": "antiferromagnetic", "layer_thickness_between_outermost_nuclei_Å": 8.76, "layer_strain_when_freed_percent": {"least": -1.9, "greatest": -0.7}, "layer_spacing_in_the_crystal_Å": 8.81, "shortest_contact_between_layers_Å": 3.07}, "structure": {"free_layer": {"layer_group_in_its_standard_setting": "pmmn", "cell": {"a": 9.34, "b": 13.696, "gamma": 90.0}, "columns": ["element", "x", "y", "height_Å", "moment_within_its_sphere_μB"], "atoms": [["Tl", 0.25, 0.375, -0.458, 0.01], ["Tl", 0.25, 0.875, -0.458, -0.01], ["Tl", 0.75, 0.125, 0.458, -0.01], ["Tl", 0.75, 0.625, 0.458, 0.01], ["Mo", 0.062, 0.125, -2.905, -0.4], ["Mo", 0.062, 0.625, -2.905, 0.4], ["Mo", 0.438, 0.125, -2.905, -0.4], ["Mo", 0.438, 0.625, -2.905, 0.4], ["Mo", 0.562, 0.375, 2.905, 0.4], ["Mo", 0.562, 0.875, 2.905, -0.4], ["Mo", 0.938, 0.375, 2.905, 0.4], ["Mo", 0.938, 0.875, 2.905, -0.4], ["O", 0.5173, 0.125, -4.379, 0.1], ["O", 0.5173, 0.625, -4.379, -0.1], ["O", 0.9827, 0.125, -4.379, 0.1], ["O", 0.9827, 0.625, -4.379, -0.1], ["O", 0.0173, 0.375, 4.379, -0.1], ["O", 0.0173, 0.875, 4.379, 0.1], ["O", 0.4827, 0.375, 4.379, -0.1], ["O", 0.4827, 0.875, 4.379, 0.1], ["Cl", 0.25, 0.004, -3.601, -0.01], ["Cl", 0.25, 0.246, -3.601, -0.01], ["Cl", 0.25, 0.504, -3.601, 0.01], ["Cl", 0.25, 0.746, -3.601, 0.01], ["Cl", 0.5574, 0.0032, -1.736, -0.03], ["Cl", 0.5574, 0.2468, -1.736, -0.03], ["Cl", 0.5574, 0.5032, -1.736, 0.03], ["Cl", 0.5574, 0.7468, -1.736, 0.03], ["Cl", 0.9426, 0.0032, -1.736, -0.03], ["Cl", 0.9426, 0.2468, -1.736, -0.03], ["Cl", 0.9426, 0.5032, -1.736, 0.03], ["Cl", 0.9426, 0.7468, -1.736, 0.03], ["Cl", 0.25, 0.125, -0.877, 0.01], ["Cl", 0.25, 0.625, -0.877, -0.01], ["Cl", 0.75, 0.375, 0.877, -0.01], ["Cl", 0.75, 0.875, 0.877, 0.01], ["Cl", 0.0574, 0.2532, 1.736, 0.03], ["Cl", 0.0574, 0.4968, 1.736, 0.03], ["Cl", 0.0574, 0.7532, 1.736, -0.03], ["Cl", 0.0574, 0.9968, 1.736, -0.03], ["Cl", 0.4426, 0.2532, 1.736, 0.03], ["Cl", 0.4426, 0.4968, 1.736, 0.03], ["Cl", 0.4426, 0.7532, 1.736, -0.03], ["Cl", 0.4426, 0.9968, 1.736, -0.03], ["Cl", 0.75, 0.254, 3.601, 0.01], ["Cl", 0.75, 0.496, 3.601, 0.01], ["Cl", 0.75, 0.754, 3.601, -0.01], ["Cl", 0.75, 0.996, 3.601, -0.01]], "relaxed_in": "r²SCAN+U+rVV10 (U = 2.7 eV on Mo)"}, "bulk_crystal": {"origin_choice": 2, "cell": {"a": 6.894, "b": 9.517, "c": 8.813}, "sites": [["Tl", "2a", 0.25, 0.25, 0.0502], ["Mo", "4e", 0.25, 0.5659, 0.6777], ["O", "4e", 0.25, 0.0075, 0.5076], ["Cl", "2b", 0.25, 0.75, 0.9076], ["Cl", "4f", 0.5097, 0.25, 0.3996], ["Cl", "8g", 0.0085, 0.0559, 0.8061]], "relaxed_in": "r²SCAN+U+rVV10 (U = 2.7 eV on Mo)", "starting_structure": "a calculated one from the Materials Project"}}, "ground_state": {"method": "r²SCAN+U+rVV10", "program": "dft", "energy_above_hull_meV_per_atom": 34, "magnetic_order": "antiferromagnetic"}, "notes_on_the_results": {"notes": ["The layer's gap comes out indirect, with its valence top at Y and its conduction bottom at X, but by under 0.1 eV, too little for the method to settle.", "In HSE06, by the DFT code, at the same positions and without spin–orbit coupling, the layer's gap is 2.53 eV. The crystal's gap in HSE06 is 2.48 eV.", "In the DFT code's r²SCAN+U+rVV10, the layer's gap is 2.43 eV with spin–orbit coupling and 2.44 eV without. The run with the coupling was started with the spins along the layer's normal.", "The cell given is the layer's magnetic one, with 2 times the area of its chemical cell.", "Its electrons with a Hubbard U keep the orbitals that they fill in the crystal.", "The remaining notes are on the crystal's structure and ground state.", "A U works against bonds between atoms of Mo or W, and favours moments in their place. In this crystal, atoms of Mo or W have moments, and their polyhedra share edges or faces. Not all such neighbours really bond. But if these do, their moments, their couplings and the gap may be false, and a form with shorter bonds may be more stable. An oxide may also seem much more stable than it is: of 36 with such moments, the U lowered the energy above the hull in 28, and by over 100 meV per atom in 11.", "The gap in r²SCAN+U+rVV10 may be too narrow, but a U on Mo or W can also open a gap in a crystal that is really a metal."]}, "run_times": {"this_property": ["r²SCAN+U+rVV10 single point, 9 runs (48 atoms, spin-polarised): from 19 s (18 k-points) to 52 s (6 k-points, cell with vacuum) on 16 vCPUs (AMD EPYC), summing to 4.4 min.", "r²SCAN+U+rVV10 relaxation in a fixed cell, 4 runs (48 atoms, 6 k-points, spin-polarised, cell with vacuum): from 95 s (7 steps) to 2.3 min (9 steps) on 16 vCPUs (AMD EPYC), summing to 7.6 min.", "r²SCAN+U+rVV10 single point with band energies, 7 runs (48 atoms, spin-polarised, cell with vacuum): from 92 s (4 k-points, bands at 15 k-points) to 7.2 min (6 k-points, bands at 61 k-points) on 16 vCPUs (AMD EPYC), summing to 27 min.", "HSE06 single point with band energies, 4 runs (48 atoms, bands at 3 k-points, spin-polarised): from 56 s (4 k-points) to 2.5 min (2 k-points, cell with vacuum) on 32 vCPUs (AMD EPYC), summing to 6.7 min.", "PBEsol+U single point, 2 runs (48 atoms, 2 k-points, spin-polarised, cell with vacuum): 34 to 48 s each on 4 vCPUs (AMD EPYC).", "PBEsol+U search for the lowest filling of the orbitals, 2 runs (48 atoms, spin-polarised, light settings): 66 s (2 k-points, cell with vacuum) and 83 s (4 k-points) on 4 vCPUs (AMD EPYC).", "PBEsol+U single point, 2 runs (48 atoms, 4 k-points, spin-polarised): 37 to 43 s each on 4 vCPUs (AMD EPYC).", "r²SCAN+U+rVV10+SOC single point with band energies (48 atoms, 4 k-points, bands at 15 k-points, cell with vacuum): 4.3 min on 16 vCPUs (AMD EPYC).", "Together these used 16 vCPU-hours."]}}